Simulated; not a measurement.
{"formula": "TmTe", "space_group": "Fm-3m", "property": "permittivity and refractive index", "units": {}, "notes": ["The starting structure is a measured one from the Crystallography Open Database, with 2 atoms in the primitive cell.", "Its ground states have the 4f electrons of Tm in the valence, without multiplets, so a moment is a spin moment alone. The real Tm²⁺ ion also has a larger orbital moment.", "Each ground state has the lowest of a few collinear magnetic orders, which needn't be the real crystal's.", "A method without structure_from relaxed the crystal itself. Its time sums all of its runs on this crystal, with any search of magnetic orders. A method with structure_from starts from that ground state, whose runs its time leaves out, and so does one with relaxed_again_from, which then relaxes the crystal by its own method. Runs on elements and free atoms, which many crystals share, are mostly left out too. Machines differ, so like runs' times can differ severalfold. K-points are counted before symmetry."], "calculated": {"functionals with a Hubbard U": [{"method": "PBE+U", "program": "dft", "structure_from": "PBE+U", "calculation": "the dielectric response", "magnetic_order_of_its_ground_state": "ferromagnetic, undecided", "qualified_as": {"refractive index": "of the electrons alone, at long wavelengths", "birefringence": "of the electrons alone, at long wavelengths; in size"}, "caution": "Some of these results are doubtful; see the notes after them.", "values": {"static permittivity": 14.7, "electronic permittivity": 8.14, "refractive index": 2.85, "birefringence": 0.0}, "vCPU_hours": 0.041, "longest_run": "PBE+U DFPT Γ-point phonons, permittivity and Born charges with their ground state (2 atoms, 7×7×7 k-mesh, 8×8×8 k-mesh for the field's response in a reduced basis, spin-polarised): 37 s on 4 vCPUs (AMD EPYC)", "notes_on_the_results": {"notes": ["The k-mesh may be coarse for the vibrations. It wasn't refined further, since a small error in their forces would change the static permittivity by under 4%.", "In PBE+U, whose gaps are usually too narrow, the least direct gap is only 1.09 eV, so the index and the figures that follow from it may be too large."]}}, {"method": "PBEsol+U", "program": "dft", "structure_from": "PBEsol+U", "calculation": "the dielectric response", "magnetic_order_of_its_ground_state": "ferromagnetic, undecided", "qualified_as": {"refractive index": "of the electrons alone, at long wavelengths", "birefringence": "of the electrons alone, at long wavelengths; in size"}, "caution": "Some of these results are doubtful; see the notes after them.", "values": {"static permittivity": 15.1, "electronic permittivity": 9.4, "refractive index": 3.07, "birefringence": 0.0}, "vCPU_hours": 0.076, "longest_run": "PBEsol+U DFPT Γ-point phonons, permittivity and Born charges with their ground state (2 atoms, 9×9×9 k-mesh, 10×10×10 k-mesh for the field's response in a reduced basis, spin-polarised): 68 s on 4 vCPUs (AMD EPYC)", "notes_on_the_results": {"notes": ["The k-mesh may be coarse for the vibrations. It wasn't refined further, since a small error in their forces would change the static permittivity by under 4%.", "In PBEsol+U, whose gaps are usually too narrow, the least direct gap is only 0.78 eV, so the index and the figures that follow from it may be too large."]}}]}, "without_a_value": [{"methods": ["the dielectric response, on LDA"], "why": "Our set-up doesn't run it: A permittivity needs an insulator, and this crystal has no gap, or almost none. That goes by its ground state in LDA, and not by the real crystal."}, {"methods": ["the dielectric response, on LDA+U"], "why": "Our set-up doesn't run it: A permittivity needs an insulator, and this crystal has no gap, or almost none. That goes by its ground state in LDA+U, and not by the real crystal."}, {"methods": ["the dielectric response, on PBE"], "why": "Our set-up doesn't run it: A permittivity needs an insulator, and this crystal has no gap, or almost none. That goes by its ground state in PBE, and not by the real crystal."}, {"methods": ["the dielectric response, on PBEsol"], "why": "Our set-up doesn't run it: A permittivity needs an insulator, and this crystal has no gap, or almost none. That goes by its ground state in PBEsol, and not by the real crystal."}, {"methods": ["the dielectric response, on RPBE"], "why": "Our set-up doesn't run it: A permittivity needs an insulator, and this crystal has no gap, or almost none. That goes by its ground state in RPBE, and not by the real crystal."}, {"methods": ["the dielectric response, on revPBE"], "why": "Our set-up doesn't run it: A permittivity needs an insulator, and this crystal has no gap, or almost none. That goes by its ground state in revPBE, and not by the real crystal."}, {"methods": ["the dielectric response, on BLYP"], "why": "Our set-up doesn't run it: A permittivity needs an insulator, and this crystal has no gap, or almost none. That goes by its ground state in BLYP, and not by the real crystal."}, {"methods": ["the dielectric response, on HSE06"], "why": "It gave no result. The electrons, or their response, did not reach self-consistency."}, {"methods": ["the dielectric response, on HSEsol", "the dielectric response, on PBE0", "the dielectric response, on B3LYP"], "why": "It ran, and gave no value of this that we count. Its report says: Permittivity: no result. Its electrons found their state only from a start with a U, so the response's own runs could settle in another."}], "notes_on_the_results": {"notes": ["The ground states with a U are in PBE+U (U = 5 eV on Tm) and PBEsol+U (U = 5 eV on Tm)."]}}